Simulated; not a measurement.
{"step": "Me-amd* → CH3CNCH3* + CH3N*", "abbreviations": {"Me-amd": "N,N'-dimethylacetamidinate, C4H9N2"}, "face": "Ni₂Al₃(10-11)", "about": "Part of a network of reactions for the thermal atomic layer deposition of Ni2Al3 on itself. The slab was cut from the crystal at rev-vdW-DF2's lattice (a = 4.023, c = 4.895 Å), and is 8.5 Å thick, with its lowest 56% of atoms held and Al outermost. In rev-vdW-DF2 it had the lowest surface energy of 27 endings of 9 low-index faces that aren't polar, each in its smallest cell, at chemical potentials midway between those of the film's equilibria with its two neighbouring solids. In rev-vdW-DF2's tests of this slab with Cl, CO and an adatom, a finer k-mesh than the energies' moved an energy of adsorption by up to 0.01 eV (0.9%), a wider cell (where the site was the same) by 0.01 eV (0.9%), and more held layers by 0.04 eV (2.9%), where the percentages are of those energies' mean size.", "method": "Plane-wave PAW DFT in our DFT code. rev-vdW-DF2 made the structures and vibrations, from starts that learned potentials proposed, and r²SCAN+rVV10, optB88-vdW and RPBE are single points on those structures. optB88-vdW is close kin to rev-vdW-DF2, so their agreement shows little, and RPBE has no dispersion, so it binds large fragments too weakly. A star marks what is adsorbed. Each fragment is alone in its cell on a clean face, where a film that grows is crowded and rough. Energies are electronic, with no zero-point energy unless they say so. The slab is Al60Ni30, with its lowest 50 atoms held, in a cell of 1.21 nm² by 25 Å, with a dipole correction. Its k-mesh is 2×2 shifted for structures and 3×3 for energies, which are extrapolated from a Gaussian smearing of 0.2 eV. Each energy had a search for lower electronic states. rev-vdW-DF2's also tested for a magnet, and the other methods have spin only where it found one. Wavenumbers are with the slab held still, so by the reduced mass the stretch of a bond to one of its atoms is too low, by up to about half where that atom is much the lighter. Reactants and products are each at their lowest found, and apart, from runs that aren't among those timed here. Atoms count as bonded within 1.22 times the sum of their covalent radii plus 0.1 Å, and hollows of different stacking aren't told apart.", "search": "The learned potential PET-MAD began 18 scans and 40 guesses with the bonds half made, and refined the lowest, which it also tried at 24 other places. Another learned potential climbed from 32 copies of the lowest tops. DFT tried 4 of the lowest paths, and a lower one may exist. Moves between sites and conformers are taken to be faster than the step. One calculator jumped between all these structures, which is the likely cause of any warning on its trajectory's energy.", "known_errors": ["Against 15 barriers of small molecules on Ru, Rh, Ir and NiAl, derived from measurements (three are those of functionals that match molecular beams, one of them RPBE), the mean absolute error was 0.41 eV (46% of the mean size) in rev-vdW-DF2, 0.50 (55%) in r²SCAN+rVV10, 0.35 (39%) in optB88-vdW and 0.16 (18%) in RPBE. On average rev-vdW-DF2 put the 7 from the gas 0.56 eV (77%) too low, the 5 splittings on the surface 0.29 eV (31%) too low and the 3 recombinations 0.28 eV (22%) too high. In rev-vdW-DF2, 29 differences between them of over 0.2 eV (0.87 on average) were 58% off, and 86% had the right sign. So rev-vdW-DF2 missed our pass mark (0.2 eV and 25%, with differences under 50% off and 85% right in sign). RPBE met it. Trends between faces are barely tested. No measured case had a halogen, a precursor or a large ligand, or was on Mo or a silicide.", "A random 162 steps were searched again on PET-MAD alone, about three times as hard and from another seed. In rev-vdW-DF2 its top was over 0.1 eV lower (about 14% of a typical barrier) in 24, and that much higher in 11. Only 10 of the lower ones were converged saddles that lead to the products, and those were at most 0.5 eV lower.", "As a test of the program alone, VASP made r²SCAN+rVV10 single points on the same structures for 1099 steps of smaller fragments without spin. Its barriers differed from our DFT code's by a mean 0.004 eV (0.6% of their mean size), and by at most 0.03."], "outcome": "The top is a saddle that was converged on DFT's forces, with a negative curvature along its mode. DFT relaxations from its two sides gave the structures before and after it. Those could stop at 0.05 eV/Å, so either may be a shelf and no true minimum.", "top_above_the_reactants_eV": {"rev-vdW-DF2": 0.58, "r²SCAN+rVV10": 0.67, "optB88-vdW": 0.51, "RPBE": 0.84, "range": "0.33 eV, 51% of their mean size (0.16 eV without RPBE)"}, "reaction_energy_eV": {"rev-vdW-DF2": -0.53, "r²SCAN+rVV10": -0.58, "optB88-vdW": -0.63, "RPBE": -0.17, "range": "0.46 eV, 96% of their mean size (0.10 eV without RPBE)", "signs": "agree"}, "rates": {"about": "By transition-state theory, at kT/h over the highest in free energy of the top and the two sides, with no tunnelling, diffusion or count of equivalent paths. Where two fragments meet, a constant is per site, and is to be multiplied by both coverages. The adsorbate's atoms vibrate harmonically on a rigid slab, with imaginary modes and those under 50 cm⁻¹ raised to that, which understates the entropy of what is loosely bound.", "°C": [200, 300, 400], "forward": {"rev-vdW-DF2_zero_point_change_to_the_top_eV": -0.11, "rev-vdW-DF2_prefactor_over_the_top_at_300_°C_per_s": "9.9e+11", "log10_rate_constant_per_s": {"rev-vdW-DF2": [6.9, 7.8, 8.5], "r²SCAN+rVV10": [5.9, 7.0, 7.8], "optB88-vdW": [7.6, 8.4, 9.0], "RPBE": [4.1, 5.6, 6.6], "range": [3.5, 2.8, 2.4], "range_without_RPBE": [1.7, 1.4, 1.2]}}, "backward": {"rev-vdW-DF2_zero_point_change_to_the_top_eV": 0.0, "rev-vdW-DF2_prefactor_over_the_top_at_300_°C_per_s": "7.2e+12", "log10_rate_constant_per_s": {"rev-vdW-DF2": [0.9, 3.0, 4.5], "r²SCAN+rVV10": [-0.5, 1.8, 3.5], "optB88-vdW": [0.7, 2.8, 4.3], "RPBE": [2.0, 3.9, 5.3], "range": [2.5, 2.1, 1.8], "range_without_RPBE": [1.4, 1.2, 1.0]}}}, "in_rev-vdW-DF2": {"apart": {"Me-amd*": "N to 1 Al (×2)", "CH3CNCH3*": "C to 2 Al; N to 2 Al", "CH3N*": "N to 3 Al"}, "along_the_path": {"before": {"eV_against_the_top_on_the_structures_mesh": -0.15, "parting_N5–C6_Å": 1.56, "bonded": "N to 2 Al; C to 1 Al; N to 1 Al"}, "top": {"eV_against_the_top_on_the_structures_mesh": 0.0, "parting_N5–C6_Å": 1.96, "bonded": "N to 2 Al; C to 1 Al; N to 1 Al"}, "after": {"eV_against_the_top_on_the_structures_mesh": -1.02, "parting_N5–C6_Å": 4.15, "bonded": "N to 3 Al; C to 1 Al; N to 1 Al"}}, "at_the_top": {"bonds_to_the_slab_Å": {"N5–Al(s)": [1.91, 1.99], "C6–Al(s)": [2.07], "N11–Al(s)": [1.88]}, "own_bonds_Å": {"C1–N5": 1.47, "C6–C7": 1.51, "C6–N11": 1.38, "N11–C12": 1.46}, "bader_charge_e": -2.37, "bader_charges_e": {"C1": 0.32, "N5": -1.56, "C6": -0.03, "C7": 0.02, "N11": -1.38, "C12": 0.33}, "work_function_eV": {"clean": 3.87, "with_it": 3.59}, "largest_move_of_a_slab_atom_Å": 0.45, "wavenumbers_cm-1": "298i 91 124 131 139 177 206 241 260 269 294 330 355 375 442 530 660 872 978 1009 1029 1068 1075 1095 1101 1163 1246 1342 1378 1396 1419 1420 1433 1437 1444 1450 2852 2890 2918 2927 2944 2962 2973 2978 2997", "structure_Å": "C1 0.00 0.00 2.72; H2 0.88 -0.09 3.38; H3 -0.90 -0.28 3.30; H4 -0.11 1.07 2.47; N5 0.15 -0.81 1.51; C6 0.40 -2.71 1.90; C7 -0.32 -2.88 3.22; H8 0.11 -2.32 4.06; H9 -1.38 -2.60 3.13; H10 -0.28 -3.95 3.48; N11 1.76 -2.94 1.87; C12 2.59 -2.71 3.04; H13 2.26 -3.32 3.90; H14 2.62 -1.65 3.35; H15 3.63 -3.01 2.81; Al(s) 1.49 -0.34 0.11; Al(s) -1.10 -0.82 0.06; Al(s) -0.42 -3.58 0.21; Al(s) 2.35 -2.93 0.08"}}, "run_times": ["a search for a fragment's poses with the learned potential PET-MAD (105 atoms): 1,181 s on 16 vCPUs (Intel Xeon).", "a search for a step's saddles with the learned potential PET-MAD (105 atoms): 944 s on 16 vCPUs (Intel Xeon).", "rev-vdW-DF2 search for a saddle and its ends in our DFT code, with the learned potential PET-MAD choosing the steps, 2 runs (105 atoms): 1,257 to 1,354 s each on 16 vCPUs (Intel Xeon).", "rev-vdW-DF2 relaxation of a slab in our DFT code (90 atoms): 31 s on 16 vCPUs (AMD EPYC).", "rev-vdW-DF2 single point on a slab in our DFT code, with a search for lower electronic states, 3 runs (90 to 105 atoms): 43 to 650 s each on 16 vCPUs (AMD EPYC, Intel Xeon).", "r²SCAN+rVV10 single point on a slab in our DFT code, with a search for lower electronic states, 2 runs (90 to 105 atoms): 135 to 140 s each on 16 vCPUs (AMD EPYC).", "optB88-vdW single point on a slab in our DFT code, with a search for lower electronic states, 2 runs (90 to 105 atoms): 32 to 85 s each on 16 vCPUs (AMD EPYC, Intel Xeon).", "RPBE single point on a slab in our DFT code, with a search for lower electronic states, 2 runs (90 to 105 atoms): 42 to 73 s each on 16 vCPUs (AMD EPYC, Intel Xeon).", "searches for saddles and their ends with a learned potential, and not DFT (105 atoms): 17 s on one shared H100.", "rev-vdW-DF2 force constants of an adsorbate by finite differences in our DFT code, 3 runs (105 atoms): 520 to 1,493 s each on 16 vCPUs (AMD EPYC, Intel Xeon)."]}